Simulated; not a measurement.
{"property": "adsorption energy", "adsorbate": "AsH3", "adsorbate_name": "arsine", "adsorbate_formula": "H3As", "surface": "bare Pd(111)", "series": ["Adsorption of the hydrides of Ge, As, Se and Br on bare Pd(111), changing the element", "Adsorption of the hydrides of group 15 on bare Pd(111), changing the element", "Adsorption of AsH3 on the close-packed faces of bare metals, changing the metal"], "definition": "The energy of the slab with one adsorbate, less those of the relaxed clean slab and the free adsorbate, so that a negative one means binding. It has no zero-point, thermal or spin–orbit term.", "method": "Plane-wave PAW DFT, with a dipole correction and Gaussian smearing of 0.2 eV, extrapolated to none. r²SCAN+rVV10 relaxed the slabs at a cutoff of 570 eV with a shifted 2×2 mesh, and their energies are single points with a shifted 3×3 mesh. rev-vdW-DF2, vdW-DF2 and RPBE each relaxed the lowest structure and its references again, with no search of its own (so a looser form may be lower in it) and with the slab scaled to its own lattice, at 510 eV (570 for vdW-DF2). The free adsorbate is in a box, at Γ with 0.01 eV of smearing. The DFT code's cutoffs are the middle of a smooth edge, and its single points have its search for lower electronic states. The slab's runs have no spin, though r²SCAN+rVV10 would lower the clean one's free energy at this smearing by 0.43 eV by making it magnetic, which is probably an artefact.", "slab": "The slab was cut from the bulk crystal, with 4 atomic layers. The lowest 2 are held at the bulk's places. Its cell has 64 Pd, and one adsorbate on one side, which is 0.95 per nm².", "search": "The learned potential PET-MAD with D3 and another learned potential proposed poses from 208 starts and 48 further moves. DFT took a few steps in 12 trials, and went on to relax 6. The search was for the whole molecule, and didn't look for its reactions, whose products may lie much lower. Starts were put in contact, so a barrier may lie between the gas and a structure here.", "known_errors": "Against 16 measured energies of NH₃ and small organic molecules on Cu, Ag, Au and Pt, r²SCAN+rVV10 failed our check. It missed them by 0.22 eV on average (31% of their mean), always binding too strongly, and changes between like cases by 0.22 eV (42%). The other methods' errors in the energies were 11% in rev-vdW-DF2, 34% in vdW-DF2 and 55% in RPBE (4 cases). None of those adsorbates had As. Against the RPA on its own structures, on Cu, Ru, Mo and TiN, r²SCAN+rVV10 bound molecules more strongly by 0.42 eV on average (44%, in 38 cases), and atoms and radicals by 0.45 eV (12%, in 17). rev-vdW-DF2 did so by 21% and 13%. In 70 random cases, two searches that were at least as thorough as this one differed by over 0.05 eV in five (by up to 1.2 eV, or about 50%), and in a sixth only one of them found a minimum with the molecule whole. So a lower structure is missed in a few per cent or more. In 25 cases, 1.3 to 2 times the area moved the energy by 0.02 eV on average (1%), and 0.19 at most. On ten metallic faces two more held layers moved CO's and O's energies by 0.06 eV on average (2%), and by 0.13 at most.", "adsorption_energy_eV": {"r²SCAN+rVV10": -1.46, "rev-vdW-DF2": -1.19, "vdW-DF2": -0.74, "RPBE": -0.56}, "agreement": "The 4 functionals agree on the sign. They span 0.90 eV, or 62% of r²SCAN+rVV10's value.", "lower_product_from_another_start": {"about": "So in r²SCAN+rVV10 the whole adsorbate is at best metastable. The barrier to this wasn't calculated and may be high, and other products may lie lower.", "binding": "It is split into As (bonded to the surface's Pd) and 3 × H (bonded to the surface's Pd). Within the adsorbate 3 As–H bonds opened.", "energy_from_the_same_zero_eV": {"r²SCAN+rVV10": -4.42, "rev-vdW-DF2": -3.99, "vdW-DF2": -2.74, "RPBE": -3.14}}, "log10_of_the_desorption_rate_per_s": {"about": "Only an estimate, which takes the binding energy for the barrier. Its prefactor of 1e15 per second is assumed, and could be off by two or three powers of ten. Each 0.1 eV of error in the energy is about another, and r²SCAN+rVV10 mostly binds too strongly, so the true rate is probably higher, and may lie outside the range. A reaction may come first.", "150 °C": {"r²SCAN+rVV10": -2, "range_over_the_functionals": [-2, 8]}, "300 °C": {"r²SCAN+rVV10": 2, "range_over_the_functionals": [2, 10]}}, "in_r²SCAN+rVV10": {"geometry": {"about": "A bond here is a distance within 0.4 Å of the sum of two covalent radii, or 0.3 Å with H.", "binding": "Its As is bonded to 3 Pd of the surface, in a hollow with no atom of the next layer beneath it.", "bonds_to_the_surface": {"adsorbate As (which had bonds to 3 H) to surface Pd": {"ang": [2.55, 2.55, 2.56], "bond_index_ICOBI": [0.26, 0.26, 0.25]}}, "height_of_its_lowest_As_over_the_outermost_Pd_ang": 2.02, "its_most_changed_bonds_free_and_adsorbed_ang": {"As–H": [[1.516, 1.518], [1.516, 1.518], [1.516, 1.518]]}, "angles_free_and_adsorbed_deg": {"at its bonded As": [[91.4, 91.4, 91.5], [96.2, 96.2, 96.2]]}, "largest_move_in_the_slab_but_for_H_ang": {"Pd": 0.06}, "shortest_distance_to_its_periodic_images_ang": 8.74}, "parts_of_the_energy_eV": {"straining_the_slab": 0.03, "straining_the_adsorbate": 0.04, "joining_the_two_in_those_shapes": -1.53}, "rVV10's_term_within_the_whole_eV": -0.29, "bader_charges_e": {"net_on_the_adsorbate's_atoms": 0.28, "at_its_closest_bonds_before_and_after": {"adsorbate As (which had bonds to 3 H)": [0.75, 0.9], "surface Pd": [-0.03, -0.06]}}, "dipole_of_the_free_adsorbate_debye": 0.24, "work_function_clean_and_covered_eV": [5.33, 4.79], "d_band_centre_of_the_clean_site_from_the_fermi_level_eV": {"Pd": -1.82}, "vibrations": {"about": "Harmonic and unscaled. The slab is fixed but for atoms bonded to the adsorbate (unless 6.5 or more times as heavy as their partner), so some modes are partly the slab's. The zero-point change is with all of it fixed. The adsorbed list has only modes with over 12% of their kinetic energy on the adsorbate. Modes against the surface are rough, and those under 100 cm⁻¹ aren't listed.", "free_per_cm": [2204, 2204, 2187, 1021, 1020, 929], "adsorbed_per_cm": [2139, 2117, 2116, 960, 960, 874, 369, 368, 199, 152, 151, 129, 103], "change_of_zero_point_energy_on_adsorption_eV": 0.04}, "other_relaxed_structures": [{"binding": "Its As is bonded to 3 Pd of the surface, in a hollow with an atom of the next layer beneath it.", "closest_bonds": ["adsorbate As (which had bonds to 3 H) to surface Pd, 2.55 Å", "adsorbate As (which had bonds to 3 H) to surface Pd, 2.55 Å"], "energy_from_the_same_zero_eV": -1.41}, {"binding": "Its As is bonded to 1 Pd of the surface.", "closest_bonds": ["adsorbate As (which had bonds to 3 H) to surface Pd, 2.33 Å"], "energy_from_the_same_zero_eV": -1.37}], "structure": {"about": "In Å, from the slab's nearest atom, with z along the outward normal.", "cell_ang": [[11.004, 0.0, 0.0], [-5.502, 9.529, 0.0], [0.0, 0.0, 24.0]], "adsorbate": ["As -1.38 -0.80 1.98", "H -0.26 -1.46 2.77", "H -1.39 0.50 2.75", "H -2.52 -1.45 2.75"], "nearest_atoms_of_the_slab": ["Pd 0.00 0.00 0.00", "Pd -1.39 -2.42 0.00", "Pd -2.79 0.00 0.00", "Pd -1.40 2.39 -0.05", "Pd -4.16 -2.40 -0.05", "Pd 1.37 -2.40 -0.04", "Pd 1.36 2.38 -0.05", "Pd -5.53 -0.01 -0.04", "Pd -4.15 2.38 -0.04", "Pd -2.77 -4.78 -0.05"]}}, "as_the_other_functionals_relaxed_it": {"rev-vdW-DF2": {"lattice_longer_by_percent": 0.6, "bond_from_its_As_to_Pd_ang": 2.59}, "vdW-DF2": {"lattice_longer_by_percent": 5.1, "binding": "Its As is bonded to 1 Pd of the surface.", "bond_from_its_As_to_Pd_ang": 2.48}, "RPBE": {"lattice_longer_by_percent": 2.3, "bond_from_its_As_to_Pd_ang": 2.63}}, "orbital_levels_from_the_vacuum_eV": {"about": "An empty level within 1.2 eV of the vacuum is left out.", "r²SCAN+rVV10": {"free_adsorbate": {"highest_filled": -7.06}}}, "runs_below": "They are those on the slab with its adsorbate, and any that ran out of memory. The references' had like inputs, and are left out with their warnings. The first steps were stopped after six on purpose, which the DFT code can call a failure.", "run_times": ["relaxations with a learned potential, and not DFT (68 atoms): 20 s on one shared H100.", "search for poses with the learned potential PET-MAD-S 1.6.0 and D3 (68 atoms): 882 s on 16 vCPUs (AMD EPYC).", "r²SCAN+rVV10 first steps from several poses in the DFT code, 4 runs (68 atoms): 235 to 1,623 s each on 8 vCPUs (Intel Xeon).", "r²SCAN+rVV10 relaxation, 2 runs (68 atoms): 180 to 366 s each on 8 vCPUs (AMD EPYC, Intel Xeon).", "r²SCAN+rVV10 forces at displaced structures, for vibrations, in the DFT code (68 atoms): 2,843 s on 8 vCPUs (AMD EPYC).", "r²SCAN+rVV10 single point, 4 runs (68 atoms): 440 to 1,120 s each on 8 vCPUs (Intel Xeon).", "rev-vdW-DF2 relaxation, 2 runs (68 atoms): 99 to 164 s each on 8 vCPUs (AMD EPYC, Intel Xeon).", "rev-vdW-DF2 single point, 2 runs (68 atoms): 135 to 401 s each on 8 vCPUs (Intel Xeon).", "vdW-DF2 relaxation, 2 runs (68 atoms): 117 to 649 s each on 8 vCPUs (AMD EPYC).", "vdW-DF2 single point, 2 runs (68 atoms): 89 to 198 s each on 8 vCPUs (AMD EPYC, Intel Xeon).", "RPBE relaxation, 2 runs (68 atoms): 126 to 134 s each on 8 vCPUs (Intel Xeon).", "RPBE single point, 2 runs (68 atoms): 79 to 142 s each on 8 vCPUs (AMD EPYC, Intel Xeon)."]}